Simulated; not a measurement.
{"formula": "Tb2Ti2O5S2", "space_group": "I4/mmm", "property": "band gap", "method": {"name": "HSE06, without phonons or spin–orbit coupling", "program": "our DFT code", "known_error": "In our tests on six semiconductors with 4f electrons in the core, HSE06's gap was narrower than the measured one, mostly an edge of absorption, by 0.35 eV on average and by up to 0.6."}, "notes": ["Real 4f levels can lie within the gap, and absorb light below it.", "Coordinates of k are in the reciprocal axes of the conventional cell.", "The remaining notes are on the crystal's structure and ground state.", "Tb is calculated as trivalent, with its 4f electrons held in the core, so their moment and levels are left out. Its PAW file is pslibrary's, regenerated with an added f projector that was set by agreement with VASP."], "values": {"band_gap_eV": 1.89, "gap_type": "direct", "valence_top_at": "Γ", "conduction_bottom_at": "Γ", "least_direct_gap_eV": 1.89}, "structure": {"cell": {"a": 3.778, "c": 22.951}, "sites": [["Tb", "4e", 0, 0, 0.3339], ["Ti", "4e", 0, 0, 0.0783], ["O", "2a", 0, 0, 0], ["O", "8g", 0, 0.5, 0.099], ["S", "4e", 0, 0, 0.2046]], "relaxed_in": "r²SCAN", "starting_structure": "a measured one from the Crystallography Open Database"}, "ground_state": {"method": "r²SCAN", "program": "our DFT code", "energy_above_hull_meV_per_atom": 0, "band_gap_eV": 1.08, "magnetic_order_without_4f_moments": "none"}, "notes_on_the_results": {"notes": ["The valence bands are as high at the zone-boundary point k = (0, 0, 1), to within 0.01 eV."]}, "run_times": {"this_property": ["Our DFT code, HSE06 single point with band energies (11 atoms, 147 k-points, bands at 1 k-point): 69 s on 16 vCPUs (AMD EPYC)."]}}